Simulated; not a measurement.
{"material": "Ba(110) on VB(111) (CrB structure)", "family": "metal films on borides", "design": {"metal": "Ba(110)", "substrate": "VB(111)"}, "interface": "Ba(110) on VB(111) (CrB structure)", "metal_structure": "bcc", "model": "A clean film on a clean face, at 0 K. It is strained to a common cell with at least six of its atoms to a layer, and never to a smaller one or a multiple of that, even where the two lattices match, so it usually meets the face at many different sites. The work of adhesion is the work to part them, or twice the metal's surface energy if that is less. The contact angle follows from it by the Young–Dupré equation.", "method": "r²SCAN+rVV10 with PAW at 450 eV, in the DFT code. The learned potential PET-MAD searched for the face's reconstruction and the film's placing, and DFT relaxed the lowest that it found, with the ceramic's lower half held and the film's outer layers rigid. There is no dipole correction. Each material's crystal and surface energy, and an insulator's band edges, were calculated once beforehand, and aren't among this design's timed runs.", "check_against_measurements": {"summary": "The work of adhesion was compared with published wetting, mostly read at second hand (Samsonov 1973, Passerone 2006 and 2007, and others). Nearly all is of liquid drops, whose works were divided by 0.78, the median ratio of the liquids' measured tensions to the calculated surface energies. On 18 pairs, changes were 1.21 J/m² off, against 1.36 for predicting none. All 18 were calculated to wet fully, though 13 were measured at over 90°, perhaps on oxidised faces. Each value is then twice the metal's surface energy, whatever the substrate. With one disputed pair, Cu on TiB₂, the method is no better than predicting no change. The height is unchecked. Those pairs are all on TiB₂, ZrB₂ and HfB₂, so the other borides are unchecked, as are films of Sb, Bi and compounds.", "properties": {"work of adhesion": {"bar": "missed, with an error in a change of 1.21 J/m² where at most 0.45 was allowed, and 55% of signs right where 80% were needed", "least_change_taken_as_resolved": "1.3 J/m²"}}}, "caution": "Some of these results are doubtful; see the notes after them.", "work_of_adhesion_J_per_m2": 0.8, "work_to_part_J_per_m2": 2.09, "work_to_part_before_sides_relax_J_per_m2": 2.32, "work_to_part_by_PET_MAD_J_per_m2": 1.84, "given_back_as_sides_relax_J_per_m2": {"film": 0.16, "ceramic": 0.07}, "contact_angle_degrees": 0, "metal_surface_energy_J_per_m2": 0.4, "ceramic_surface_energy_mean_of_both_faces_J_per_m2": 3.82, "first_layer_above_highest_ceramic_atom_angstrom": 2.25, "first_layer_to_nearest_ceramic_atom": {"Ba–B": {"least_angstrom": 2.96, "mean_angstrom": 2.97, "film_atoms": 6, "film_atoms_near_the_least": 6, "near_means_within_angstrom": 0.35}, "Ba–V": {"least_angstrom": 3.05, "mean_angstrom": 3.21, "film_atoms": 6, "film_atoms_near_the_least": 6, "near_means_within_angstrom": 0.35}}, "in_the_top_angstrom_of_a_cell_of_the_bare_face": "2 B and 2 V", "area_angstrom2": 104.9, "film_principal_strains": [0.0381, -0.0509], "angle_as_laid_between_film_shortest_in_plane_bond_and_face_shortest_repeat_degrees": 29.3, "k_mesh": [3, 2, 1], "crystals": ["VB is indexed in Cmcm, with a = 3.025 Å, b = 7.993 Å, c = 2.954 Å, as DFT relaxed it. It started from the Crystallography Open Database's entry 2107291, which PET-MAD relaxed first."], "structure_relaxed_by_PET_MAD": {"cell_angstrom": [[-2.132, 8.181, 0.0], [-12.82, 0.0, 0.0], [0.0, 0.0, 33.187]], "elements": ["B", "B", "B", "B", "B", "B", "V", "V", "V", "V", "V", "V", "V", "V", "V", "V", "V", "V", "B", "B", "B", "B", "B", "B", "B", "B", "B", "B", "B", "B", "V", "V", "V", "V", "V", "V", "V", "V", "V", "V", "V", "V", "B", "B", "B", "B", "B", "B", "B", "B", "B", "B", "B", "B", "V", "V", "V", "V", "V", "V", "V", "V", "V", "V", "V", "V", "B", "B", "B", "B", "B", "B", "B", "B", "B", "B", "B", "B", "V", "V", "V", "V", "V", "V", "V", "V", "V", "V", "V", "V", "B", "B", "B", "B", "B", "B", "B", "B", "B", "B", "B", "B", "V", "V", "V", "V", "V", "V", "V", "V", "V", "V", "V", "V", "B", "B", "B", "B", "B", "B", "Ba", "Ba", "Ba", "Ba", "Ba", "Ba", "Ba", "Ba", "Ba", "Ba", "Ba", "Ba", "Ba", "Ba", "Ba", "Ba", "Ba", "Ba", "Ba", "Ba", "Ba", "Ba", "Ba", "Ba"], "positions_angstrom": [[-3.172, 3.619, 5.5], [-7.445, 3.619, 5.5], [-11.719, 3.619, 5.5], [-6.375, 7.709, 5.5], [-10.648, 7.709, 5.5], [-2.101, 7.709, 5.5], [-12.844, 1.686, 5.672], [-4.297, 1.686, 5.672], [-8.57, 1.686, 5.672], [-3.226, 5.777, 5.672], [-7.5, 5.777, 5.672], [-11.773, 5.777, 5.672], [-2.092, 0.062, 6.098], [-6.365, 0.062, 6.098], [-10.639, 0.062, 6.098], [-5.295, 4.152, 6.098], [-9.568, 4.152, 6.098], [-13.841, 4.152, 6.098], [-2.204, 2.276, 6.079], [-6.477, 2.276, 6.079], [-10.75, 2.276, 6.079], [-5.407, 6.367, 6.079], [-9.68, 6.367, 6.079], [-13.953, 6.367, 6.079], [-3.124, 1.46, 7.49], [-7.398, 1.46, 7.49], [-11.671, 1.46, 7.49], [-6.327, 5.551, 7.49], [-10.6, 5.551, 7.49], [-2.054, 5.551, 7.49], [-3.235, 3.667, 7.68], [-7.508, 3.667, 7.68], [-11.782, 3.667, 7.68], [-6.438, 7.758, 7.68], [-10.711, 7.758, 7.68], [-2.164, 7.758, 7.68], [-1.03, 2.022, 8.067], [-5.303, 2.022, 8.067], [-9.576, 2.022, 8.067], [-4.232, 6.113, 8.067], [-8.506, 6.113, 8.067], [-12.779, 6.113, 8.067], [-2.199, 0.146, 8.267], [-6.472, 0.146, 8.267], [-10.746, 0.146, 8.267], [-5.402, 4.237, 8.267], [-9.675, 4.237, 8.267], [-1.128, 4.237, 8.267], [-2.066, 3.414, 9.541], [-6.34, 3.414, 9.541], [-10.613, 3.414, 9.541], [-5.269, 7.505, 9.541], [-9.542, 7.505, 9.541], [-13.816, 7.505, 9.541], [-3.236, 1.535, 9.714], [-7.51, 1.535, 9.714], [-11.783, 1.535, 9.714], [-6.439, 5.626, 9.714], [-10.712, 5.626, 9.714], [-2.166, 5.626, 9.714], [-12.775, 3.983, 10.134], [-4.228, 3.983, 10.134], [-8.502, 3.983, 10.134], [-3.158, 8.074, 10.136], [-7.431, 8.074, 10.136], [-11.704, 8.074, 10.135], [-1.126, 2.1, 10.3], [-5.399, 2.1, 10.3], [-9.673, 2.1, 10.299], [-4.328, 6.191, 10.299], [-8.602, 6.191, 10.299], [-12.875, 6.191, 10.299], [-2.068, 1.283, 11.591], [-6.341, 1.283, 11.589], [-10.615, 1.284, 11.588], [-5.272, 5.375, 11.588], [-9.545, 5.375, 11.587], [-13.818, 5.374, 11.587], [-2.16, 3.494, 11.774], [-6.434, 3.494, 11.773], [-10.708, 3.495, 11.773], [-5.36, 7.586, 11.778], [-9.634, 7.585, 11.778], [-13.908, 7.586, 11.777], [-12.782, 1.852, 12.19], [-4.235, 1.851, 12.189], [-8.508, 1.852, 12.188], [-3.163, 5.943, 12.187], [-7.436, 5.943, 12.187], [-11.709, 5.943, 12.186], [-12.891, 4.055, 12.349], [-4.344, 4.054, 12.348], [-8.618, 4.055, 12.347], [-3.27, 8.146, 12.355], [-7.543, 8.145, 12.353], [-11.817, 8.146, 12.352], [-0.967, 3.238, 13.753], [-5.241, 3.237, 13.751], [-9.514, 3.238, 13.749], [-4.158, 7.328, 13.758], [-8.432, 7.327, 13.752], [-12.705, 7.328, 13.749], [-2.153, 1.373, 13.775], [-6.426, 1.373, 13.77], [-10.7, 1.375, 13.768], [-5.352, 5.466, 13.765], [-9.626, 5.466, 13.766], [-13.898, 5.467, 13.764], [-3.156, 3.813, 14.098], [-7.43, 3.813, 14.096], [-11.702, 3.815, 14.1], [-6.34, 7.906, 14.109], [-10.615, 7.906, 14.107], [-2.068, 7.906, 14.11], [-12.815, 1.894, 14.474], [-4.27, 1.894, 14.47], [-8.542, 1.894, 14.469], [-3.184, 5.97, 14.461], [-7.457, 5.971, 14.46], [-11.732, 5.974, 14.463], [-20.494, 12.07, 16.62], [-21.132, 7.894, 16.66], [-16.172, 12.09, 16.632], [-16.841, 7.876, 16.696], [-24.7, 12.041, 16.637], [-27.564, 16.127, 16.654], [-23.806, 13.647, 20.615], [-22.838, 9.592, 20.416], [-19.168, 12.337, 20.547], [-18.251, 8.21, 20.661], [-14.549, 10.776, 20.444], [-13.585, 6.712, 20.597], [-21.568, 12.952, 24.145], [-20.502, 8.861, 24.145], [-16.939, 11.588, 24.145], [-15.873, 7.497, 24.145], [-25.13, 10.224, 24.145], [-26.196, 14.315, 24.145], [-23.882, 13.633, 27.687], [-22.816, 9.543, 27.687], [-19.253, 12.27, 27.687], [-18.187, 8.179, 27.687], [-14.624, 10.906, 27.687], [-13.558, 6.816, 27.687]]}, "structure_relaxed_by_DFT": {"cell_angstrom": [[-2.132, 8.181, 0.0], [-12.82, 0.0, 0.0], [0.0, 0.0, 33.187]], "elements": ["B", "B", "B", "B", "B", "B", "V", "V", "V", "V", "V", "V", "V", "V", "V", "V", "V", "V", "B", "B", "B", "B", "B", "B", "B", "B", "B", "B", "B", "B", "V", "V", "V", "V", "V", "V", "V", "V", "V", "V", "V", "V", "B", "B", "B", "B", "B", "B", "B", "B", "B", "B", "B", "B", "V", "V", "V", "V", "V", "V", "V", "V", "V", "V", "V", "V", "B", "B", "B", "B", "B", "B", "B", "B", "B", "B", "B", "B", "V", "V", "V", "V", "V", "V", "V", "V", "V", "V", "V", "V", "B", "B", "B", "B", "B", "B", "B", "B", "B", "B", "B", "B", "V", "V", "V", "V", "V", "V", "V", "V", "V", "V", "V", "V", "B", "B", "B", "B", "B", "B", "Ba", "Ba", "Ba", "Ba", "Ba", "Ba", "Ba", "Ba", "Ba", "Ba", "Ba", "Ba", "Ba", "Ba", "Ba", "Ba", "Ba", "Ba", "Ba", "Ba", "Ba", "Ba", "Ba", "Ba"], "positions_angstrom": [[-3.172, 3.619, 5.5], [-7.445, 3.619, 5.5], [-11.719, 3.619, 5.5], [-6.375, 7.709, 5.5], [-10.648, 7.709, 5.5], [-2.101, 7.709, 5.5], [-12.844, 1.686, 5.672], [-4.297, 1.686, 5.672], [-8.57, 1.686, 5.672], [-3.226, 5.777, 5.672], [-7.5, 5.777, 5.672], [-11.773, 5.777, 5.672], [-2.092, 0.062, 6.098], [-6.365, 0.062, 6.098], [-10.639, 0.062, 6.098], [-5.295, 4.152, 6.098], [-9.568, 4.152, 6.098], [-13.841, 4.152, 6.098], [-2.204, 2.276, 6.079], [-6.477, 2.276, 6.079], [-10.75, 2.276, 6.079], [-5.407, 6.367, 6.079], [-9.68, 6.367, 6.079], [-13.953, 6.367, 6.079], [-3.124, 1.46, 7.49], [-7.398, 1.46, 7.49], [-11.671, 1.46, 7.49], [-6.327, 5.551, 7.49], [-10.6, 5.551, 7.49], [-2.054, 5.551, 7.49], [-3.235, 3.667, 7.68], [-7.508, 3.667, 7.68], [-11.782, 3.667, 7.68], [-6.438, 7.758, 7.68], [-10.711, 7.758, 7.68], [-2.164, 7.758, 7.68], [-1.03, 2.022, 8.067], [-5.303, 2.022, 8.067], [-9.576, 2.022, 8.067], [-4.232, 6.113, 8.067], [-8.506, 6.113, 8.067], [-12.779, 6.113, 8.067], [-2.199, 0.146, 8.267], [-6.472, 0.146, 8.267], [-10.746, 0.146, 8.267], [-5.402, 4.237, 8.267], [-9.675, 4.237, 8.267], [-1.128, 4.237, 8.267], [-2.066, 3.414, 9.541], [-6.34, 3.414, 9.541], [-10.613, 3.414, 9.541], [-5.269, 7.505, 9.541], [-9.542, 7.505, 9.541], [-13.816, 7.505, 9.541], [-3.236, 1.535, 9.714], [-7.51, 1.535, 9.714], [-11.783, 1.535, 9.714], [-6.439, 5.626, 9.714], [-10.712, 5.626, 9.714], [-2.166, 5.626, 9.714], [-12.775, 3.989, 10.124], [-4.228, 3.989, 10.124], [-8.502, 3.989, 10.123], [-3.157, 8.081, 10.125], [-7.43, 8.081, 10.125], [-11.704, 8.081, 10.124], [-1.125, 2.105, 10.3], [-5.399, 2.105, 10.3], [-9.672, 2.105, 10.3], [-4.329, 6.196, 10.299], [-8.602, 6.196, 10.299], [-12.875, 6.196, 10.299], [-2.062, 1.281, 11.578], [-6.335, 1.281, 11.578], [-10.608, 1.281, 11.577], [-5.265, 5.373, 11.578], [-9.538, 5.373, 11.578], [-13.812, 5.373, 11.578], [-2.158, 3.495, 11.779], [-6.432, 3.495, 11.778], [-10.705, 3.495, 11.778], [-5.357, 7.585, 11.777], [-9.631, 7.585, 11.778], [-13.904, 7.586, 11.777], [-12.78, 1.858, 12.17], [-4.234, 1.858, 12.17], [-8.507, 1.858, 12.169], [-3.161, 5.949, 12.164], [-7.434, 5.949, 12.162], [-11.707, 5.948, 12.163], [-12.885, 4.056, 12.342], [-4.338, 4.056, 12.34], [-8.612, 4.057, 12.34], [-3.262, 8.148, 12.343], [-7.536, 8.148, 12.343], [-11.808, 8.147, 12.342], [-0.97, 3.236, 13.77], [-5.244, 3.235, 13.767], [-9.517, 3.235, 13.764], [-4.161, 7.325, 13.766], [-8.435, 7.326, 13.765], [-12.707, 7.326, 13.764], [-2.134, 1.361, 13.745], [-6.408, 1.361, 13.747], [-10.681, 1.361, 13.744], [-5.335, 5.455, 13.747], [-9.608, 5.455, 13.747], [-13.882, 5.456, 13.747], [-3.135, 3.814, 14.094], [-7.409, 3.815, 14.091], [-11.682, 3.815, 14.096], [-6.33, 7.909, 14.105], [-10.602, 7.91, 14.107], [-2.054, 7.909, 14.104], [-12.8, 1.901, 14.427], [-4.252, 1.899, 14.421], [-8.527, 1.901, 14.421], [-3.174, 5.984, 14.4], [-7.447, 5.983, 14.394], [-11.723, 5.983, 14.397], [-20.672, 11.899, 16.65], [-21.263, 7.696, 16.712], [-16.425, 11.969, 16.661], [-17.016, 7.734, 16.704], [-24.957, 11.904, 16.647], [-27.693, 15.91, 16.696], [-23.936, 13.651, 20.608], [-22.898, 9.57, 20.534], [-19.276, 12.27, 20.605], [-18.279, 8.169, 20.605], [-14.656, 10.778, 20.555], [-13.594, 6.687, 20.616], [-21.58, 12.945, 24.191], [-20.514, 8.854, 24.191], [-16.951, 11.581, 24.191], [-15.885, 7.49, 24.191], [-25.142, 10.218, 24.191], [-26.208, 14.308, 24.191], [-23.894, 13.626, 27.733], [-22.828, 9.536, 27.733], [-19.266, 12.263, 27.733], [-18.2, 8.172, 27.733], [-14.637, 10.899, 27.733], [-13.571, 6.809, 27.733]]}, "work_of_adhesion_is_capped": "The calculated work to part is larger than the metal's own work of cohesion, so the work of adhesion is the latter. The work to part is the interface's, and a margin of under about 0.1 J/m² doesn't settle which would break first.", "notes_on_the_results": {"warnings": ["The first layer's atoms have moved sideways against one another by 1.4 Å in rms, so that layer has turned or rearranged under the rest of the film, and the results are for that structure. In PET-MAD this placing takes 1.84 J/m² to part, against a median of 1.84 for all 16.", "Relaxed from where they part, the two sides would give 2.15 J/m². The work to part is less, since a side lies lower when it's relaxed as it was first made."]}, "run_times": ["search of a film's placings with PET-MAD (144 atoms): 145 s on 16 vCPUs (AMD EPYC).", "r²SCAN+rVV10 relaxation of a slab, 5 runs (24 to 144 atoms): 28 to 732 s each on 16 vCPUs (Intel Xeon)."]}